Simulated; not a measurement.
{"formula": "La2Cu2O5", "space_group": "P-1", "property": "electric field gradients and quadrupole couplings", "method": {"name": "r²SCAN+U (U = 3 eV on Cu)", "program": "dft", "known_error": "In our tests on 74 crystals, none a known magnet or with a U, 83 quadrupole couplings lay typically 10% from the measured ones, but small ones can be far off, and in four salts with nearly degenerate d orbitals Fe's Mössbauer splittings were mostly 1.6 to 3 times too large."}, "notes": ["The gradients are for atoms at rest. Vzz is the tensor's principal value of largest size. A coupling is the size of eQVzz/h, for the isotope's tabulated quadrupole moment Q (Stone, IAEA, INDC(NDS)-0833, 2021). A site's number counts its element's sites in the structure's order.", "The gradients are those of the magnetic state, whose order, uneven filling of the orbitals or slight distortion can give a site a gradient or an asymmetry that the structure's symmetry forbids. Where it makes a site's atoms differ, the largest is given. An NQR line leaves out the hyperfine field of that order, which would split it.", "The remaining notes are on the crystal's structure and ground state.", "In our tests on ten oxides and oxychlorides of divalent Cu, the gap in r²SCAN with a U missed measured ones by 0.4 eV on average, and was from 1.0 too narrow to 0.4 too wide.", "r²SCAN+U can choose the wrong magnetic order, or give one to a crystal that really has none."], "caution": "Some of these results are doubtful; see the notes after them.", "values": {"sites": {"La1": {"Vzz_1e21_V_per_m2": -13.7, "asymmetry": 0.75, "isotope": "139La", "quadrupole_coupling_size_MHz": 68.4, "highest_NQR_line_MHz": 13.8}, "La2": {"Vzz_1e21_V_per_m2": -12.7, "asymmetry": 0.64, "isotope": "139La", "quadrupole_coupling_size_MHz": 63.4, "highest_NQR_line_MHz": 13.0}, "La3": {"Vzz_1e21_V_per_m2": 17.4, "asymmetry": 0.83, "isotope": "139La", "quadrupole_coupling_size_MHz": 86.7, "highest_NQR_line_MHz": 17.2}, "Cu1": {"Vzz_1e21_V_per_m2": -9.36, "asymmetry": 0.33, "Vzz_axis": "at 80° to its shortest bond (to O)", "isotope": "63Cu", "quadrupole_coupling_size_MHz": 49.8, "highest_NQR_line_MHz": 25.4}, "Cu2": {"Vzz_1e21_V_per_m2": -12.8, "asymmetry": 0.05, "Vzz_axis": "at 90° to its shortest bond (to O)", "isotope": "63Cu", "quadrupole_coupling_size_MHz": 68.3, "highest_NQR_line_MHz": 34.2}, "Cu3": {"Vzz_1e21_V_per_m2": -11.9, "asymmetry": 0.05, "Vzz_axis": "at 79° to its shortest bond (to O)", "isotope": "63Cu", "quadrupole_coupling_size_MHz": 63.1, "highest_NQR_line_MHz": 31.5}, "O1": {"Vzz_1e21_V_per_m2": 7.78, "asymmetry": 0.35, "isotope": "17O", "quadrupole_coupling_size_MHz": 4.82, "highest_NQR_line_MHz": 1.41}, "O2": {"Vzz_1e21_V_per_m2": -5.09, "asymmetry": 0.42, "isotope": "17O", "quadrupole_coupling_size_MHz": 3.15, "highest_NQR_line_MHz": 0.914}, "O3": {"Vzz_1e21_V_per_m2": -2.02, "asymmetry": 0.17, "isotope": "17O", "quadrupole_coupling_size_MHz": 1.25, "highest_NQR_line_MHz": 0.372}, "O4": {"Vzz_1e21_V_per_m2": 8.51, "asymmetry": 0.15, "isotope": "17O", "quadrupole_coupling_size_MHz": 5.27, "highest_NQR_line_MHz": 1.57}, "O5": {"Vzz_1e21_V_per_m2": -1.77, "asymmetry": 0.56, "isotope": "17O", "quadrupole_coupling_size_MHz": 1.09, "highest_NQR_line_MHz": 0.311}, "O6": {"Vzz_1e21_V_per_m2": 3.85, "asymmetry": 0.57, "isotope": "17O", "quadrupole_coupling_size_MHz": 2.38, "highest_NQR_line_MHz": 0.677}, "O7": {"Vzz_1e21_V_per_m2": 6.41, "asymmetry": 0.43, "isotope": "17O", "quadrupole_coupling_size_MHz": 3.97, "highest_NQR_line_MHz": 1.15}, "O8": {"Vzz_1e21_V_per_m2": 7.85, "asymmetry": 0.42, "isotope": "17O", "quadrupole_coupling_size_MHz": 4.86, "highest_NQR_line_MHz": 1.41}}}, "structure": {"cell": {"a": 3.756, "b": 7.181, "c": 13.884, "alpha": 75.88, "beta": 82.98, "gamma": 74.83}, "sites": [["La", "2i", 0.2609, 0.3067, 0.2294], ["La", "2i", 0.375, 0.2738, 0.9634], ["La", "2i", 0.4566, 0.7522, 0.3037], ["Cu", "2i", 0.032, 0.6307, 0.5577], ["Cu", "2i", 0.0735, 0.9857, 0.8615], ["Cu", "2i", 0.2321, 0.9734, 0.5782], ["O", "1a", 0, 0, 0], ["O", "2i", 0.0708, 0.3445, 0.5769], ["O", "2i", 0.1146, 0.6565, 0.1758], ["O", "2i", 0.1547, 0.9767, 0.7194], ["O", "2i", 0.2207, 0.6253, 0.9166], ["O", "2i", 0.2348, 0.0817, 0.4305], ["O", "2i", 0.3146, 0.5954, 0.6721], ["O", "2i", 0.4266, 0.0154, 0.1383]], "relaxed_in": "r²SCAN+U (U = 3 eV on Cu)", "starting_structure": "a calculated one from the Alexandria database"}, "ground_state": {"method": "r²SCAN+U", "program": "dft", "energy_above_hull_meV_per_atom": 26, "magnetic_order": "antiferromagnetic"}, "notes_on_the_results": {"notes": ["By Löwdin's projections, Cu1's d orbitals hold 9.33 electrons, and dxy + dx²−y² − (dxz + dyz)/2 − dz² is −0.57, with z along the axis of Vzz; Cu2's d orbitals hold 9.31 electrons, and dxy + dx²−y² − (dxz + dyz)/2 − dz² is −0.58, with z along the axis of Vzz; Cu3's d orbitals hold 9.31 electrons, and dxy + dx²−y² − (dxz + dyz)/2 − dz² is −0.59, with z along the axis of Vzz. These counts move charge from anions to cations, so they compare only between sites with like neighbours, and to about 0.03 electron. A positive imbalance makes Vzz more positive, but uneven p orbitals, which aren't counted, often outweigh it.", "Where the asymmetry is near 1, Vzz's sign and axis say little.", "The remaining notes are on the crystal's structure and ground state.", "Another structure of this formula, a measured one (COD 2005541) in space group Pbam, lies 8 meV per atom below the crystal.", "The electrons with a U may settle in several states, and this is the lowest that a search found in this cell."]}, "run_times": {"this_property": ["r²SCAN+U single point with electric field gradients (54 atoms, 72 k-points, spin-polarised): 2.9 min on 16 vCPUs (AMD EPYC).", "r²SCAN+U single point (54 atoms, 72 k-points, spin-polarised): 5.4 min on 16 vCPUs (AMD EPYC).", "Together these used 2.2 vCPU-hours."]}}